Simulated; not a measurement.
{"formula": "KNaLiBr3", "space_group": "P2_1/m", "property": "refractive index and optical absorption", "method": {"name": "r²SCAN+rVV10 by independent particles, moved to HSE06's gap, without excitons, local fields, phonons or spin–orbit coupling", "program": "dft", "known_error": "In our tests on 54 crystals with direct gaps over 1.2 eV, it missed the refractive index measured below the gap by 3% on average, while Abbe numbers were about a quarter too high, and absorption near the edge was often only half the measured."}, "notes": ["The onsets rest on HSE06's gap, which is too narrow in such halides, and leave out excitons, which lower a real edge and so take back part of that error. In our tests on five, that gap lay from 1.5 eV under the measured edge of absorption to 0.3 above it.", "The remaining notes are on the crystal's structure and ground state.", "The gap of a halide in r²SCAN+rVV10 is typically 25 to 35% too narrow, by our tests."], "caution": "Some of these results are doubtful; see the notes after them.", "structure": {"cell": {"a": 8.733, "b": 4.286, "c": 9.552, "beta": 105.12}, "sites": [["K", "2e", 0.1998, 0.25, 0.2281], ["Na", "2e", 0.6588, 0.25, 0.1327], ["Li", "2e", 0.1015, 0.25, 0.6092], ["Br", "2e", 0.1026, 0.25, 0.8647], ["Br", "2e", 0.5448, 0.25, 0.8205], ["Br", "2e", 0.8043, 0.25, 0.4784]], "relaxed_in": "r²SCAN+rVV10", "starting_structure": "a calculated one from the Alexandria database"}, "values": {"refractive_index_at_long_wavelengths": 1.65, "electronic_permittivity": 2.72, "refractive_index_at_589_nm": 1.67, "birefringence_at_long_wavelengths": 0.005, "birefringence_at_589_nm": 0.005, "abbe_number": 38, "onset_of_direct_absorption_at_1_per_μm_eV": 5.59, "onset_above_band_gap_eV": 0.05, "onset_of_direct_absorption_at_10_per_μm_eV": 6.63, "direct_absorption_at_589_nm_per_μm": 0, "efficiency_of_an_ideal_solar_cell_0.5_μm_thick_by_direct_absorption_percent": 0.0}, "ground_state": {"method": "r²SCAN+rVV10", "program": "dft", "energy_above_hull_meV_per_atom": 33, "magnetic_order": "none"}, "notes_on_the_results": {"notes": ["Every transition is moved up by 0.57 eV, which makes the least direct gap 5.54 eV, as in HSE06. That is also its band gap.", "The transition across r²SCAN+rVV10's least direct gap, at Γ, is allowed: its Kane energy 2|p|²/m is 2.53 eV, as a mean over polarisations. Another strong transition lies only 0.09 eV higher, and isn't counted.", "Some polarisation reaches 1 per μm at 5.55 eV, and at 5.68 eV all of them do, a spread of 0.13 eV. The first polarisation lies at 38° from a and the last at 26° from c, 87° apart.", "Up to 13 eV, the mean ε₂, smoothed by 0.1 eV, has peaks of 5.1 at 8.6 eV and 4.3 at 10.8 eV.", "Spin–orbit coupling, which is left out, narrows the least direct gap by 0.14 eV, and may move the onsets by as much."]}, "run_times": {"this_property": ["HSE06 single point with band energies (12 atoms, 18 k-points, bands at 6 k-points): 6 s on 16 vCPUs (AMD EPYC).", "r²SCAN+rVV10 single point with independent-particle optics (12 atoms, 48 k-points, 104 bands, k·p interpolation between the k-points): 39 s on 4 vCPUs (Intel Xeon).", "r²SCAN+rVV10 single point with independent-particle optics (12 atoms, 48 k-points, 1 k-point for the optics, 34 empty bands): 20 s on 4 vCPUs (Intel Xeon).", "Together these used 5.5 vCPU-minutes."]}}